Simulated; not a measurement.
{"formula": "LiTa3O8", "space_group": "P2_1/c", "property": "Raman spectrum", "method": {"name": "harmonic modes at Γ, from force constants, Born charges and Raman tensors by perturbation theory in r²SCAN, with Placzek's formula for a powder's areas at 532 nm and 300 K, off resonance", "program": "The DFT code, with our own scripts for the modes, their symmetries and their areas", "known_error": "In our tests on 40 insulators, half of 110 measured Raman lines were met within 1.4%, and nine in ten within 7%; the line of largest area was the one that is measured strongest in 8 of 10 crystals (whose spectra we took from memory), and no efficiency was set against a measured one."}, "notes": ["Strongest means of largest area. Widths aren't calculated, and a narrow line may stand taller.", "Only a few kinds of bond are examined in naming a mode's motion, so it may also stretch others.", "The values leave out spin–orbit coupling.", "The remaining notes are on the crystal's structure and ground state.", "In a wide-gap oxide of Ti, V, Nb, Ta, Mo or W, the gap in r²SCAN is typically 0 to 15% below the measured edge of absorption, by our tests."], "caution": "Some of these results are doubtful; see the notes after them.", "structure": {"cell": {"a": 7.463, "b": 5.045, "c": 15.269, "beta": 107.26}, "sites": [["Li", "4e", 0.237, 0.2438, 0.0786], ["Ta", "4e", 0.0105, 0.7405, 0.1627], ["Ta", "4e", 0.2517, 0.7431, 0.4225], ["Ta", "4e", 0.498, 0.7387, 0.1666], ["O", "4e", 0.0005, 0.0634, 0.0983], ["O", "4e", 0.0854, 0.5882, 0.7844], ["O", "4e", 0.1477, 0.0652, 0.4513], ["O", "4e", 0.2345, 0.6003, 0.1545], ["O", "4e", 0.2769, 0.085, 0.8455], ["O", "4e", 0.3544, 0.6059, 0.5392], ["O", "4e", 0.4182, 0.0669, 0.2182], ["O", "4e", 0.4605, 0.5785, 0.8985]], "relaxed_in": "r²SCAN", "starting_structure": "a calculated one from the Materials Cloud three-dimensional crystals database, as copied in the data set Massive Atomic Diversity"}, "values": {"lines_allowed_by_symmetry": 72, "strongest_line_cm-1": 551, "strongest_line_percent_of_area": 8, "strongest_line_efficiency_1e-9_per_cm_per_sr": 130, "total_efficiency_1e-9_per_cm_per_sr": 1500, "lines": [{"frequency_cm-1": 49, "symmetry": "Bg", "area_percent_of_strongest": null, "kinetic_energy_and_motion": "Ta 87%"}, {"frequency_cm-1": 50, "symmetry": "Ag", "area_percent_of_strongest": 7, "kinetic_energy_and_motion": "Ta 85%"}, {"frequency_cm-1": 70, "symmetry": "Bg", "area_percent_of_strongest": 8, "kinetic_energy_and_motion": "Ta 92%"}, {"frequency_cm-1": 72, "symmetry": "Ag", "area_percent_of_strongest": 43, "kinetic_energy_and_motion": "Ta 92%"}, {"frequency_cm-1": 91, "symmetry": "Bg", "area_percent_of_strongest": 3, "kinetic_energy_and_motion": "Ta 87%"}, {"frequency_cm-1": 104, "symmetry": "Ag", "area_percent_of_strongest": 48, "kinetic_energy_and_motion": "Ta 92%"}, {"frequency_cm-1": 107, "symmetry": "Bg", "area_percent_of_strongest": "<1", "kinetic_energy_and_motion": "Ta 84%, O 16%"}, {"frequency_cm-1": 118, "symmetry": "Ag", "area_percent_of_strongest": 21, "kinetic_energy_and_motion": "Ta 85%"}, {"frequency_cm-1": 118, "symmetry": "Bg", "area_percent_of_strongest": 2, "kinetic_energy_and_motion": "Ta 89%"}, {"frequency_cm-1": 129, "symmetry": "Ag", "area_percent_of_strongest": 52, "kinetic_energy_and_motion": "Ta 83%"}, {"frequency_cm-1": 146, "symmetry": "Bg", "area_percent_of_strongest": 6, "kinetic_energy_and_motion": "Ta 81%"}, {"frequency_cm-1": 148, "symmetry": "Ag", "area_percent_of_strongest": 11, "kinetic_energy_and_motion": "Ta 65%, O 28%"}, {"frequency_cm-1": 166, "symmetry": "Ag", "area_percent_of_strongest": 9, "kinetic_energy_and_motion": "Ta 74%, O 24%"}, {"frequency_cm-1": 168, "symmetry": "Bg", "area_percent_of_strongest": 7, "kinetic_energy_and_motion": "Ta 75%, O 25%"}, {"frequency_cm-1": 170, "symmetry": "Ag", "area_percent_of_strongest": 6, "kinetic_energy_and_motion": "Ta 81%"}, {"frequency_cm-1": 179, "symmetry": "Bg", "area_percent_of_strongest": 5, "kinetic_energy_and_motion": "Ta 62%, O 36%"}, {"frequency_cm-1": 190, "symmetry": "Ag", "area_percent_of_strongest": 12, "kinetic_energy_and_motion": "Ta 73%, O 26%"}, {"frequency_cm-1": 192, "symmetry": "Bg", "area_percent_of_strongest": 5, "kinetic_energy_and_motion": "Ta 46%, O 31%, Li 23%"}, {"frequency_cm-1": 199, "symmetry": "Bg", "area_percent_of_strongest": "<1", "kinetic_energy_and_motion": "O 82%, Ta 16%"}, {"frequency_cm-1": 210, "symmetry": "Bg", "area_percent_of_strongest": 8, "kinetic_energy_and_motion": "Li 37%, Ta 32%, O 31%"}, {"frequency_cm-1": 214, "symmetry": "Ag", "area_percent_of_strongest": 21, "kinetic_energy_and_motion": "Li 64%, O 20%, Ta 16%"}, {"frequency_cm-1": 236, "symmetry": "Ag", "area_percent_of_strongest": 33, "kinetic_energy_and_motion": "O 83%"}, {"frequency_cm-1": 243, "symmetry": "Ag", "area_percent_of_strongest": 5, "kinetic_energy_and_motion": "O 53%, Li 35%"}, {"frequency_cm-1": 248, "symmetry": "Bg", "area_percent_of_strongest": 5, "kinetic_energy_and_motion": "Li 63%, O 29%"}, {"frequency_cm-1": 260, "symmetry": "Bg", "area_percent_of_strongest": 7, "kinetic_energy_and_motion": "O 51%, Li 43%"}, {"frequency_cm-1": 260, "symmetry": "Ag", "area_percent_of_strongest": 11, "kinetic_energy_and_motion": "O 68%, Li 24%"}, {"frequency_cm-1": 264, "symmetry": "Ag", "area_percent_of_strongest": 5, "kinetic_energy_and_motion": "O 56%, Li 28%, Ta 16%"}, {"frequency_cm-1": 274, "symmetry": "Bg", "area_percent_of_strongest": "<1", "kinetic_energy_and_motion": "O 85%"}, {"frequency_cm-1": 279, "symmetry": "Ag", "area_percent_of_strongest": 28, "kinetic_energy_and_motion": "O 80%, Li 15%"}, {"frequency_cm-1": 283, "symmetry": "Bg", "area_percent_of_strongest": 8, "kinetic_energy_and_motion": "O 63%, Li 21%, Ta 16%"}, {"frequency_cm-1": 288, "symmetry": "Ag", "area_percent_of_strongest": 42, "kinetic_energy_and_motion": "O 92%"}, {"frequency_cm-1": 307, "symmetry": "Ag", "area_percent_of_strongest": 6, "kinetic_energy_and_motion": "O 62%, Li 31%"}, {"frequency_cm-1": 313, "symmetry": "Bg", "area_percent_of_strongest": 1, "kinetic_energy_and_motion": "O 72%, Li 21%"}, {"frequency_cm-1": 320, "symmetry": "Bg", "area_percent_of_strongest": 4, "kinetic_energy_and_motion": "O 52%, Li 39%"}, {"frequency_cm-1": 330, "symmetry": "Ag", "area_percent_of_strongest": 26, "kinetic_energy_and_motion": "O 63%, Li 34%"}, {"frequency_cm-1": 339, "symmetry": "Ag", "area_percent_of_strongest": 6, "kinetic_energy_and_motion": "O 77%"}, {"frequency_cm-1": 342, "symmetry": "Bg", "area_percent_of_strongest": 18, "kinetic_energy_and_motion": "O 84%"}, {"frequency_cm-1": 368, "symmetry": "Bg", "area_percent_of_strongest": 15, "kinetic_energy_and_motion": "O 94%"}, {"frequency_cm-1": 369, "symmetry": "Ag", "area_percent_of_strongest": 34, "kinetic_energy_and_motion": "O 97%"}, {"frequency_cm-1": 376, "symmetry": "Bg", "area_percent_of_strongest": 7, "kinetic_energy_and_motion": "O 96%"}, {"frequency_cm-1": 384, "symmetry": "Ag", "area_percent_of_strongest": 5, "kinetic_energy_and_motion": "O 95%"}, {"frequency_cm-1": 398, "symmetry": "Ag", "area_percent_of_strongest": 10, "kinetic_energy_and_motion": "O 91%"}, {"frequency_cm-1": 401, "symmetry": "Bg", "area_percent_of_strongest": 5, "kinetic_energy_and_motion": "O 92%"}, {"frequency_cm-1": 419, "symmetry": "Ag", "area_percent_of_strongest": 13, "kinetic_energy_and_motion": "O 89%"}, {"frequency_cm-1": 421, "symmetry": "Ag", "area_percent_of_strongest": 38, "kinetic_energy_and_motion": "O 87%"}, {"frequency_cm-1": 422, "symmetry": "Bg", "area_percent_of_strongest": 1, "kinetic_energy_and_motion": "O 97%"}, {"frequency_cm-1": 426, "symmetry": "Bg", "area_percent_of_strongest": 2, "kinetic_energy_and_motion": "O 81%"}, {"frequency_cm-1": 437, "symmetry": "Bg", "area_percent_of_strongest": 2, "kinetic_energy_and_motion": "O 94%; stretches Ta–O"}, {"frequency_cm-1": 448, "symmetry": "Ag", "area_percent_of_strongest": 15, "kinetic_energy_and_motion": "O 93%"}, {"frequency_cm-1": 455, "symmetry": "Bg", "area_percent_of_strongest": 2, "kinetic_energy_and_motion": "O 97%"}, {"frequency_cm-1": 466, "symmetry": "Ag", "area_percent_of_strongest": 13, "kinetic_energy_and_motion": "O 88%"}, {"frequency_cm-1": 472, "symmetry": "Bg", "area_percent_of_strongest": 3, "kinetic_energy_and_motion": "O 91%"}, {"frequency_cm-1": 492, "symmetry": "Bg", "area_percent_of_strongest": "<1", "kinetic_energy_and_motion": "O 83%; stretches Ta–O"}, {"frequency_cm-1": 510, "symmetry": "Ag", "area_percent_of_strongest": 36, "kinetic_energy_and_motion": "O 93%; stretches Ta–O"}, {"frequency_cm-1": 536, "symmetry": "Bg", "area_percent_of_strongest": 6, "kinetic_energy_and_motion": "O 97%; stretches Ta–O"}, {"frequency_cm-1": 541, "symmetry": "Ag", "area_percent_of_strongest": 68, "kinetic_energy_and_motion": "O 98%; stretches Ta–O"}, {"frequency_cm-1": 551, "symmetry": "Ag", "area_percent_of_strongest": 100, "kinetic_energy_and_motion": "O 96%; stretches Ta–O"}, {"frequency_cm-1": 578, "symmetry": "Bg", "area_percent_of_strongest": 4, "kinetic_energy_and_motion": "O 98%; stretches Ta–O"}, {"frequency_cm-1": 601, "symmetry": "Ag", "area_percent_of_strongest": 20, "kinetic_energy_and_motion": "O 97%; stretches Ta–O"}, {"frequency_cm-1": 617, "symmetry": "Bg", "area_percent_of_strongest": 8, "kinetic_energy_and_motion": "O 96%; stretches Ta–O"}, {"frequency_cm-1": 624, "symmetry": "Ag", "area_percent_of_strongest": 87, "kinetic_energy_and_motion": "O 97%; stretches Ta–O"}, {"frequency_cm-1": 643, "symmetry": "Ag", "area_percent_of_strongest": 24, "kinetic_energy_and_motion": "O 96%; stretches Ta–O"}, {"frequency_cm-1": 653, "symmetry": "Bg", "area_percent_of_strongest": 2, "kinetic_energy_and_motion": "O 95%; stretches Ta–O"}, {"frequency_cm-1": 662, "symmetry": "Bg", "area_percent_of_strongest": 6, "kinetic_energy_and_motion": "O 93%; stretches Ta–O"}, {"frequency_cm-1": 671, "symmetry": "Ag", "area_percent_of_strongest": 46, "kinetic_energy_and_motion": "O 94%; stretches Ta–O"}, {"frequency_cm-1": 694, "symmetry": "Ag", "area_percent_of_strongest": 78, "kinetic_energy_and_motion": "O 92%; stretches Ta–O"}, {"frequency_cm-1": 702, "symmetry": "Bg", "area_percent_of_strongest": 17, "kinetic_energy_and_motion": "O 93%; stretches Ta–O"}, {"frequency_cm-1": 826, "symmetry": "Ag", "area_percent_of_strongest": 16, "kinetic_energy_and_motion": "O 99%; stretches Ta–O"}, {"frequency_cm-1": 828, "symmetry": "Bg", "area_percent_of_strongest": "<1", "kinetic_energy_and_motion": "O 96%; stretches Ta–O"}, {"frequency_cm-1": 846, "symmetry": "Bg", "area_percent_of_strongest": "<1", "kinetic_energy_and_motion": "O 98%; stretches Ta–O"}, {"frequency_cm-1": 901, "symmetry": "Ag", "area_percent_of_strongest": 26, "kinetic_energy_and_motion": "O 97%; stretches Ta–O"}, {"frequency_cm-1": 925, "symmetry": "Bg", "area_percent_of_strongest": 3, "kinetic_energy_and_motion": "O 98%; stretches Ta–O"}], "optical_modes_by_where_symmetry_allows_them": {"Raman": "36Ag + 36Bg", "infrared": "35Au + 34Bu"}, "mean_electronic_permittivity": 4.69}, "ground_state": {"method": "r²SCAN", "program": "dft", "energy_above_hull_meV_per_atom": 0, "magnetic_order": "none"}, "notes_on_the_results": {"notes": ["Its lines under 50 cm⁻¹ aren't counted among the strongest, in the shares or in the efficiencies. They lie close to the laser's own line, and their areas go nearly as the inverse square of an unsure frequency. As calculated, and in percent of the strongest line above 50 cm⁻¹, the area is 1 at 49 cm⁻¹.", "The line at 624 cm⁻¹ is 87% as strong as the strongest, so a small error could make them change places.", "In the vibration at 551 cm⁻¹, with the largest move of an atom taken as 0.1 Å, the first-order changes of length include −0.08 to +0.10 Å for Ta–O (1.85 to 2.08 Å long, and changing most at 1.97) and −0.06 to 0.00 Å for Li–O (2.09 to 2.36 Å long, and changing most at 2.09).", "For the three strongest lines above 50 cm⁻¹, the sites with at least 15% of the kinetic energy are: O2 (53%) and O3 (29%) in the Ag line at 551 cm⁻¹; O7 (35%) and O5 (23%) in the Ag line at 624 cm⁻¹; O6 (51%) and O8 (17%) in the Ag line at 694 cm⁻¹. An element's sites are numbered in the structure's order.", "A separate calculation of its harmonic spectrum, by frozen waves, found no imaginary mode at its own wavevectors."]}, "run_times": {"this_property": ["r²SCAN DFPT Γ-point phonons, permittivity and Born charges with their ground state (48 atoms, 18 k-points, further k-points of its own for the field's response): 3.0 min on 16 vCPUs (AMD EPYC).", "r²SCAN DFPT Raman tensors and χ⁽²⁾ with their ground state (48 atoms, 9 k-points, 48-point k-mesh for the density and further k-points of its own for the field's response): 3.9 min on 16 vCPUs (AMD EPYC).", "Together these used 1.8 vCPU-hours."]}}